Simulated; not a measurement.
{"formula": "MgIn2Te4", "space_group": "I-4", "property": "relaxed structure and formation energy", "method": {"name": "r²SCAN+rVV10", "program": "dft", "known_error": "On compounds with a large volume per atom in our tests, it missed measured formation enthalpies by 0.06 eV per atom and volumes by 1.7% on average. Its competing phases and elements may have used one too. Put on one zero, their energies agreed within 0.13 meV per atom in nine of ten, but about one magnetic run in fifty ended in another state."}, "notes": ["A learned potential took the relaxation's first steps, and DFT finished it. No distortion of lower symmetry was looked for, except any that an order of spins or orbitals brings, so the crystal may be unstable against one.", "The values with spin–orbit coupling rest on a further run, with no atom moved. All the others leave it out.", "The hull is built from a list of measured and predicted phases of these elements, in the same method. Most of those were relaxed by a learned potential and then loosely by DFT, which in a few left the potential's cell as it was.", "A label such as In1 counts that element's sites, in the structure's order.", "The formation energy is relative to hcp Mg, fcc In and trigonal Te.", "The relaxed crystal is itself among the listed phases, one from the Materials Project.", "The gap in r²SCAN+rVV10 is typically 20 to 30% too narrow, by our tests.", "With spin–orbit coupling a gap in r²SCAN+rVV10 is usually too narrow, so it needn't be nearer the real one than the gap without."], "values": {"formation_energy_eV_per_atom": -0.607, "energy_above_hull_meV_per_atom": 0, "cohesive_energy_eV_per_atom": 3.05, "band_gap_eV": 1.7, "gap_is_direct": true, "least_direct_gap_eV": 1.7, "density_g_per_cm3": 5.15, "volume_Å3_per_atom": 35.18, "magnetic_order": "none", "formation_energy_with_spin_orbit_eV_per_atom": -0.601, "band_gap_with_spin_orbit_eV": 1.43, "least_direct_gap_with_spin_orbit_eV": 1.43, "dimensions_of_bonding": 3, "is_polar": false, "nearest_neighbours_Å": {"In–Te": 2.8, "Mg–Te": 2.8}, "neighbours": {"Mg": "4 Te at 2.80 Å [MgTe₄ tetrahedron, angles 105 to 112°]", "In1": "4 Te at 2.80 Å [InTe₄ tetrahedron]", "In2": "4 Te at 2.81 Å [InTe₄ tetrahedron, angles 105 to 119°]", "Te": "1 Mg at 2.80 Å and 2 In at 2.80 and 2.81 Å"}, "lowest_mixture_of_other_formulas": [{"formula": "MgIn6Te10", "space_group": "C2", "share_of_atoms": 0.809, "formation_energy_eV_per_atom": -0.493, "structure_is_by_analogy": true}, {"formula": "MgTe", "space_group": "P6_3mc", "share_of_atoms": 0.191, "formation_energy_eV_per_atom": -1.029, "structure_is_from": "the Materials Project"}], "energy_above_that_mixture_meV_per_atom": -11}, "measured": ["Measured on In2MgTe4 (β-Cu2HgI4 type, I-42m): density 5.39 g/cm³."], "structure": {"cell": {"a": 6.28, "c": 12.486}, "sites": [["Mg", "2a", 0, 0, 0], ["In", "2b", 0, 0, 0.5], ["In", "2c", 0, 0.5, 0.25], ["Te", "8g", 0.2273, 0.273, 0.6359]], "relaxed_in": "r²SCAN+rVV10", "before_relaxation": {"source": "a calculated one from the Materials Project", "space_group": "I-4", "cell": {"a": 6.345, "c": 12.586}, "sites": [["Mg", "2a", 0, 0, 0], ["In", "2b", 0, 0, 0.5], ["In", "2c", 0, 0.5, 0.25], ["Te", "8g", 0.2312, 0.2688, 0.6343]]}}, "notes_on_the_results": {"notes": ["Through its 4 Te, Mg shares corners with 8 In. Through its 4 Te, each In shares corners with 4 Mg and 4 In (In–Te–In 104°).", "Another structure of this formula, one from the Materials Project in space group I-42m, lies 4 meV per atom above the crystal, which counts as a tie, and has nearly the same volume.", "No moments survive from a start with parallel spins.", "The band gap is direct, at Γ."]}, "run_times": {"relaxation_and_ground_state": ["r²SCAN+rVV10 single point, 2 runs (7 atoms): 8 s (32 k-points) and 12 s (36 k-points, spin-polarised) on 4 vCPUs (AMD EPYC).", "r²SCAN+rVV10 relaxation (7 atoms, 36 k-points, 6 steps): 17 s on 4 vCPUs (AMD EPYC).", "r²SCAN+rVV10 relaxation (7 atoms, 144 k-points, 5 steps): 8 s on 16 vCPUs (AMD EPYC).", "r²SCAN+rVV10 single point with band energies, 2 runs (7 atoms, 36 k-points): 12 s (bands at 13 k-points) and 18 s (bands at 49 k-points) on 4 vCPUs (AMD EPYC).", "r²SCAN+rVV10+SOC single point with band energies, 2 runs (7 atoms, 32 k-points): 9 s (bands at 8 k-points) and 12 s (with a search for the band edges over many further k-points) on 16 vCPUs (AMD EPYC).", "Together these used 12 vCPU-minutes."]}}